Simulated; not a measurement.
{"formula": "AuGaS2", "space_group": "Cc", "property": "point defect", "of": {"defect": "Sm on Au's site"}, "method": {"name": "r²SCAN supercell at one k-point, searched from several starting structures in PBEsol, corrected for its size, and set against HSE06's band edges, with the 4f electrons of Sm held in the core, as many as Sm³⁺ has", "program": "VASP 6.6.1, with our DFT code for the band edges and the permittivity, and pydefect 0.10.1 for the correction", "known_error": "This sort of defect wasn't checked systematically, but donors' levels deeper than 0.1 eV were 0.4 eV from measured ones on average, and anion vacancies' 0.6 eV; any level at which the 4f shell of Sm gains or loses an electron is missing, and so is any charge that needs one; formation energies were 0.5 eV off for Schottky and Frenkel pairs, nearly all in halides, and a like calculation of neutral oxygen vacancies was 0.8 eV off."}, "notes": ["Charges from +2 to −2 were calculated, in a supercell of 48 atoms whose images lie 10.6 Å apart. There, at one mean-value k-point, away from Γ, VASP relaxed 18 defect structures with PBEsol, and then, with r²SCAN, the best at each charge that the defect held. A relaxation stops, often at its first step in the second functional, once it is predicted to gain under 4 meV more in the first or 8 meV in the second, and that gain is counted. One that runs out of steps may have up to 50 meV left. The size correction (after Kumagai and Oba) uses a static permittivity of 8.5 to 10.8 by axis.", "The band edges are HSE06's, by our DFT code, 2.1 eV apart. Aligned by the mean electrostatic potential, HSE06's valence-band top lies 0.33 eV below r²SCAN's, and its conduction-band bottom 0.09 eV above r²SCAN's, whose gap is 1.72 eV with the supercell's settings. These values leave out spin–orbit coupling, which narrows the ground state's gap by 0.15 eV. Unless it is said below, a deep level stays put while those edges move, so its depth changes by that edge's shift.", "Only the nearest neighbours are listed, so longer bonds may be left out.", "The remaining notes are on the crystal's structure and ground state.", "The gap in r²SCAN is typically 20 to 30% too narrow, by our tests.", "With spin–orbit coupling a gap in r²SCAN is usually too narrow, so it needn't be nearer the real one than the gap without."], "caution": "Some of these results are doubtful; see the notes after them.", "structure": {"cell": {"a": 8.648, "b": 8.611, "c": 6.265, "beta": 131.18}, "sites": [["Au", "4a", 0, 0.0125, 0], ["Ga", "4a", 0.0865, 0.3797, 0.4597], ["S", "4a", 0.1691, 0.38, 0.1793], ["S", "4a", 0.2568, 0.1706, 0.7707]], "relaxed_in": "r²SCAN", "starting_structure": "a calculated one from the Alexandria database"}, "values": {"stable_charges": null, "transition_levels": null, "formation_energy_with_fermi_level_at_valence_band_top_eV": null, "formation_energy_with_fermi_level_in_mid_gap_eV": null}, "ground_state": {"method": "r²SCAN", "program": "our DFT code", "energy_above_hull_meV_per_atom": 34, "magnetic_order": "none"}, "notes_on_the_results": {"notes": ["The defect's levels aren't settled, since at a charge of −2 the whole cell rearranged. Started from the same rearrangement, the perfect supercell gains nothing that matters in PBEsol, so the rearrangement is the defect's own, and reaches too far for this cell.", "The study goes on without counting those runs of the defect, so none of the numbers below is settled. That leaves no calculated state at a charge of −2, though one there may be stable. It may lie far lower, so any formation energy below may be far too high, and any charge beyond those that were calculated is a guess. As the Fermi level rises through the gap, the defect's charge goes from +2 to +1, then 0. (+2/+1) lies 1.19 eV above the valence-band top and 0.95 eV below the conduction-band bottom: its electron traps itself on and around one Ga (one with 4 S neighbours). That comes from the closed shell's own orbital, counted from the band edge, which avoids the self-interaction that spreads such a carrier. This level moves with that edge, so HSE06's shift is no part of its depth. In our tests an electron that spreads this far over its neighbours came out up to 1 eV deeper than in HSE06, where that charge often wasn't stable. (+1/0) isn't settled: it comes out 1.54 eV above the valence-band top and 0.61 eV below the conduction-band bottom, but would move towards the trapped electron's level by as much as that one is too deep. The crossing (+2/0) doesn't depend on that, and lies 1.37 eV above the valence-band top.", "At a charge of +2, it has 5 S at 2.70 to 3.00 Å and 1 Au at 3.13 Å, where Au had 2 S at 2.31 to 2.35 Å and 1 Au at 3.14 Å, and lies 1.0 Å off the site, and one S atom has moved 1.0 Å towards the defect's site. At a charge of 0, it has 4 S at 2.70 to 2.91 Å and 1 Au at 2.71 Å, where Au had 2 S at 2.31 to 2.35 Å, and lies 1.0 Å off the site, and one Au atom has moved 1.0 Å off its site. At a charge of +1 the defect has the trapped electron. 29% of its orbital is on one Ga, with 20% in all on two S and 8% on one Au nearby. The Ga's 4 bonds to S, of 2.27 to 2.37 Å, lengthen by between 0.08 and 0.19 Å. The Ga moves 0.32 Å relative to those neighbours.", "Formation energy, not settled: 2.89 eV with the Fermi level in mid-gap (0.75 eV at the valence-band top and 3.48 eV at the conduction-band bottom), under the conditions of growth that favour the defect most, with chemical potentials, counted from the elements at 0 K, of −5.56 eV for Sm and 0.00 eV for Au, in equilibrium with elemental Au, solid Au₂S from the Materials Project, solid Ga₂S₃ from the Materials Project and solid Sm₃GaS₆ (structure by analogy). The competing phases have Sm only as trivalent, so a real phase with another valence could raise the defect's least cost. These energies put the crystal 34 meV per atom above its competing phases of other formulas, so it is taken as level with them, which narrows the chemical potentials' range or fixes them.", "At a charge of +1 the defect can capture a hole from the valence-band top, which frees 1.19 eV. Its luminescence isn't settled, since its levels aren't, so these numbers are only for information. The atoms then move, by 5.4 amu^½ Å in mass-weighted distance, and give 0.59 eV to phonons, so the emission peaks at 0.60 eV. Of that relaxation, 0.09 eV is the correction for the cell's size, mostly for the ions' polarisation beyond it. The motion and its forces are only those within the cell. By the forces that set off that motion, the phonons' mean energy is 24 meV, and so the Huang–Rhys factor is 25. That makes the band 0.28 eV wide at half its height in the cold, and 0.43 eV at 300 K. The two states' parabolas cross 0.15 eV up, which is the classical barrier to capture without light. Any error in HSE06's gap passes into these energies.", "At a charge of 0 and −2 at least one starting structure didn't settle, or rearranged the whole cell, and is left out. The 4f electrons of Sm are held in the core, so any band edge, level or trapping that they would bring is left out.", "These further numbers aren't settled. A state at a charge of −2 isn't counted, since the whole cell rearranged. If it is counted, then by r²SCAN's own states, at +2, +1, 0, −1 and −2, without the trapped one, (0/−2) lies 0.24 eV below the conduction-band bottom.", "The remaining notes are on the crystal's structure and ground state.", "Learned potentials relaxed some other structures of this formula and put them higher, and DFT didn't calculate them, so one may still be lower."]}, "run_times": {"this_property": ["Our DFT code, r²SCAN single point (8 atoms, 60 k-points): 22 s on 4 vCPUs (Intel Xeon).", "Our DFT code, HSE06 single point with band energies (8 atoms, 60 k-points, bands at 4 k-points): 75 s on 16 vCPUs (Intel Xeon).", "Our DFT code, r²SCAN single point with band energies (8 atoms, 5×5×5 k-mesh, bands at 4 k-points): 6 s on 4 vCPUs (AMD EPYC).", "Our DFT code, r²SCAN DFPT Γ-point phonons, permittivity and Born charges with their ground state (8 atoms, 100 k-points, further k-points of its own for the field's response): 90 s on 16 vCPUs (Intel Xeon).", "pydefect, finite-size charge corrections, 20 runs: 2 to 3 s each on 4 vCPUs (AMD EPYC), summing to 43 s.", "Its runs, timed or not, include those on the perfect crystal, and any on an element, but not those behind its hull of competing phases."]}}